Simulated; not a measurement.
{"reaction": "AlCl2(OH) → AlCl2 + OH", "what": "Loss of OH from dichloro(hydroxo)aluminium as a radical, in the gas", "ligands": {"OH": "hydroxo"}, "about": "Each species is calculated as one uncharged molecule in vacuum, in its lowest form found, whatever its form in a real solid, liquid or vapour. Molecules are chosen to fill series, and some have never been made.", "series": ["Loss of OH from MCl2(OH) as a radical, in the gas", "Loss of X from AlCl2X as a radical, in the gas", "Loss of OH from Al(OH)Z2 as a radical, in the gas", "Loss of OH from Al(OH)ₙCl₃₋ₙ as a radical, in the gas"], "method": {"program": "The DFT code, in Gaussian basis sets, with all electrons and scalar relativity (X2C).", "structures": "Shapes, conformers and spins were searched with the learned potential OrbMol-v2. The lowest few of each spin were then relaxed in PBE0-D3(BJ), which also gave the harmonic vibrations. That used x2c-TZVPPall on C and H, and the energies' basis on other atoms.", "energies": "Single points on those structures, each with a search for lower electronic states, in x2c-TZVPPall (quadruple zeta from K on) with added diffuse functions, and with no counterpoise correction. Open shells are unrestricted, and so is a singlet where that lowers it. Each species has the spin that is lowest in ωB97M-V, which is the main method. ωB97M(2) is a double hybrid.", "CCSD(T)": "On restricted Hartree–Fock orbitals, in x2c-TZVPPall, plus MP2's change on going to x2c-QZVPPall with added diffuse functions. Hf to Hg instead have cc-pwCVTZ-PP and cc-pwCVQZ-PP, with core potentials. The valence is correlated, with any shells just under it, and the rest is frozen. It isn't extrapolated to a complete basis.", "thermal_terms": "An ideal gas at 1 bar, of rigid rotors with PBE0-D3(BJ)'s unscaled harmonic vibrations. The entropy of modes under about 100 cm⁻¹ is damped by Grimme's formula. Only one conformer counts, so entropies and free energies of floppy molecules are rough. All the methods share these terms, and the spin–orbit shift.", "charges_and_bond_orders": "Intrinsic charges and spin populations come from the DFT code's own form of intrinsic atomic orbitals, and bond orders are Wiberg–Mayer indices in similar orbitals.", "spin_orbit_coupling": "Only degenerate radicals' first-order lowering is counted, from their PBE0 orbitals, or for a free atom from the DFT code's built-in PBE atom."}, "check_against_measurements": "This reaction counts as unchecked, as the check had too few cases like it. On 36 measured main-group bond enthalpies (nearly all to H, halogens or alkyls, and none of them to Ga or In), ωB97M-V is off by a mean of 10 kJ/mol (3.1%), and passes the marks that were set beforehand.", "check_of_the_search": "Of 139 random reactions that were searched again, with 2.5 times the effort and other random starts, 0 of 263 species and 2 of 32 saddles came out over 4 kJ/mol lower. The largest fall in a barrier was 41 kJ/mol (13%). The reaction enthalpies moved by a mean of 0.1 kJ/mol (0.04%). That leaves out 1 whose repeat hadn't ended.", "products_less_reactants": {"enthalpy_at_298_K_kJ_per_mol": {"ωB97M-V": 532.4, "PBE0-D3(BJ)": 504.8, "r²SCAN-D4": 509.7, "ωB97M(2)": 529.1, "CCSD(T)": 532.1}, "agreement": "The 5 values agree on its sign. They span 28 kJ/mol, or 5% of ωB97M-V's.", "its_parts_kJ_per_mol": {"ωB97M-V electronic energy": 543.5, "spin–orbit shift": -0.8, "PBE0-D3(BJ) zero-point energy": -15.3, "heating to 298 K": 5.0}, "PBE0-D3(BJ)_entropy_at_298_K_J_per_mol_K": 150, "ωB97M-V_Gibbs_energy_at_1_bar_kJ_per_mol": {"298 K": 488, "500 K": 457, "700 K": 428}, "D3(BJ)_dispersion's_part_of_PBE0's_value_kJ_per_mol": 2.6}, "the_broken_bond_in_PBE0-D3(BJ)": {"ligand": "OH", "distances_Å": {"Al–O": 1.676}, "bond_order": 0.81, "relaxed_force_constant_N_per_m": 431, "ligand's_intrinsic_charge_e": -0.49, "ligand's_Bader_charge_e": -0.83, "electronic_energy_to_part_the_unrelaxed_fragments_kJ_per_mol": 517, "their_relaxation_afterwards_kJ_per_mol": {"the rest": -1, "the ligand": -1}}, "ceilings_on_the_rate": {"method": "A rough ceiling, as no path was searched: the equilibrium constant, times the rate at which the two products would rejoin if every collision of hard spheres 5 Å across did so, and at most kT/h. A barrier to rejoining, a change of spin or the need to line up makes the real rate lower, perhaps by powers of ten. It's the forward rate alone, in the high-pressure limit, so a small molecule at a reactor's pressure can be far slower, and a surface far faster. The rates aren't checked against measurements, and an error of 10 kJ/mol changes one 8-fold at 300 °C. The methods share their entropies, whose error can be tenfold too, and isn't in the spread.", "200 °C": {"log10_of_the_rate_per_s": {"ωB97M-V": -40.9, "PBE0-D3(BJ)": -37.9, "r²SCAN-D4": -38.4, "ωB97M(2)": -40.6, "CCSD(T)": -40.9}, "spread_across_methods_in_powers_of_ten": 3.1, "in_ωB97M-V": {"set_by": "the products' parting", "ΔH_kJ_per_mol": 532, "log10_of_the_prefactor_of_exp(−ΔH/RT)_per_s": 17.8}}, "300 °C": {"log10_of_the_rate_per_s": {"ωB97M-V": -30.7, "PBE0-D3(BJ)": -28.2, "r²SCAN-D4": -28.7, "ωB97M(2)": -30.4, "CCSD(T)": -30.7}, "spread_across_methods_in_powers_of_ten": 2.5, "in_ωB97M-V": {"set_by": "the products' parting", "ΔH_kJ_per_mol": 532, "log10_of_the_prefactor_of_exp(−ΔH/RT)_per_s": 17.7}}, "400 °C": {"log10_of_the_rate_per_s": {"ωB97M-V": -23.6, "PBE0-D3(BJ)": -21.4, "r²SCAN-D4": -21.8, "ωB97M(2)": -23.3, "CCSD(T)": -23.5}, "spread_across_methods_in_powers_of_ten": 2.1, "in_ωB97M-V": {"set_by": "the products' parting", "ΔH_kJ_per_mol": 531, "log10_of_the_prefactor_of_exp(−ΔH/RT)_per_s": 17.6}}}, "species": [{"species": "AlCl2(OH)", "name": "dichloro(hydroxo)aluminium", "formula": "HAlCl2O", "spin": "singlet", "starts_relaxed": {"by the learned potential": 24, "by DFT, until clearly higher": 3}, "in_PBE0-D3(BJ)": {"bonds_to_the_centre": [{"ligand": "Cl", "count": 2, "distances_Å": {"Al–Cl": 2.069}, "bond_order": 0.96, "relaxed_force_constant_N_per_m": 283, "ligand's_intrinsic_charge_e": -0.36}, {"ligand": "OH", "count": 1, "distances_Å": {"Al–O": 1.676}, "bond_order": 0.81, "relaxed_force_constant_N_per_m": 431, "ligand's_intrinsic_charge_e": -0.49}], "angles_degrees": {"Cl–Al–Cl": [120], "Cl–Al–O": [118, 122]}, "centre's_charge_e": {"intrinsic": 1.22, "Bader": 2.45}, "dipole_moment_D": 1.59, "highest_filled_level_eV": -9.34, "orbital_gap_eV": 8.05, "zero_point_energy_kJ_per_mol": 44.8, "entropy_at_298_K_J_per_mol_K": 323, "strongest_harmonic_infrared_bands_[cm⁻¹,km/mol]": [[354, 110], [587, 106], [666, 291], [906, 110], [3973, 109]], "atoms_Å": "Al 0.000 0.000 0.000; Cl -0.350 0.866 -1.847; Cl 1.867 -0.804 0.431; O -1.251 -0.030 1.116; H -1.171 -0.408 1.988"}}, {"species": "AlCl2", "name": "aluminium dichloride", "formula": "AlCl2", "spin": "doublet", "⟨S²⟩_in_ωB97M-V": 0.751, "starts_relaxed": {"by the learned potential": 8, "by DFT, until clearly higher": 3}, "in_PBE0-D3(BJ)": {"bonds_to_the_centre": [{"ligand": "Cl", "count": 2, "distances_Å": {"Al–Cl": 2.101}, "bond_order": 1.0, "relaxed_force_constant_N_per_m": 241, "ligand's_intrinsic_charge_e": -0.36}], "angles_degrees": {"Cl–Al–Cl": [119]}, "centre's_charge_e": {"intrinsic": 0.72, "Bader": 1.63}, "centre's_intrinsic_spin_population": 0.83, "dipole_moment_D": 1.49, "highest_filled_level_eV": -6.72, "orbital_gap_eV": 3.38, "zero_point_energy_kJ_per_mol": 7.0, "entropy_at_298_K_J_per_mol_K": 290, "strongest_harmonic_infrared_bands_[cm⁻¹,km/mol]": [[144, 7], [456, 46], [571, 169]], "atoms_Å": "Al 0.000 0.000 0.000; Cl 0.997 0.455 -1.792; Cl 0.917 -1.303 1.369"}}, {"species": "OH", "name": "hydroxyl radical", "formula": "HO", "smiles": "[OH]", "spin": "doublet", "⟨S²⟩_in_ωB97M-V": 0.753}], "run_times": ["search over shapes, conformers and spins, with the learned potential OrbMol-v2, 3 runs (2 to 5 atoms): 9 to 26 s each on 4 vCPUs (AMD EPYC, Intel Xeon).", "PBE0-D3(BJ) relaxations and vibrations, in the DFT code, 3 runs (2 to 5 atoms): 5 to 56 s each on 4 vCPUs (AMD EPYC).", "single points in four functionals, with PBE0's charges and bond orders, in the DFT code, 3 runs (2 to 5 atoms): 8 to 35 s each on 4 vCPUs (AMD EPYC).", "CCSD(T) in a triple-zeta basis, and MP2 in a quadruple-zeta one, in the DFT code (5 atoms): 10 s on 8 vCPUs (AMD EPYC).", "CCSD(T) in a triple-zeta basis, and MP2 in a quadruple-zeta one, in the DFT code, 2 runs (2 to 3 atoms): 3 to 8 s each on 4 vCPUs (AMD EPYC).", "PBE0-D3(BJ) single points of the two unrelaxed fragments, in the DFT code (3 atoms): 3 s on 4 vCPUs (AMD EPYC)."]}